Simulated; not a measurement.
{"formula": "Ni12SnSb3", "space_group": "P4/mmm", "property": "Mössbauer parameters", "of": {"nucleus": "121Sb"}, "method": {"name": "r²SCAN", "program": "dft", "known_error": "In our tests its isomer shifts missed 16 measured ones by 0.5 mm/s on average, and its quadrupole couplings missed 83 measured ones of various elements, three of them Sb's, by 10% in the median."}, "notes": ["The parameters are for atoms at rest. Velocities are for the γ ray of 37.13 keV. The coupling is eQVzz, for the ground level's tabulated quadrupole moment Q of −543 mb (Stone, IAEA, INDC(NDS)-0833, 2021). A site's number counts its element's sites in the structure's order.", "The isomer shift is against InSb, from the density at the nucleus by a straight line that is fitted to the measured shifts of 16 sites. In our tests that line put InSb itself at +0.47 mm/s, and not at zero. How well it ranks similar crystals hasn't been tested.", "Spin–orbit coupling is left out, which can move the gradients at and beside Sn and Sb. In our tests it moved some heavy elements' by next to nothing, and Bi's in Bi₂Se₃ by over half."], "caution": "Some of these results are doubtful; see the notes after them.", "structure": {"cell": {"a": 3.69, "c": 14.761}, "sites": [["Ni", "1a", 0, 0, 0], ["Ni", "1b", 0, 0, 0.5], ["Ni", "2g", 0, 0, 0.2513], ["Ni", "4i", 0, 0.5, 0.126], ["Ni", "4i", 0, 0.5, 0.3751], ["Sn", "1c", 0.5, 0.5, 0], ["Sb", "1d", 0.5, 0.5, 0.5], ["Sb", "2h", 0.5, 0.5, 0.2493]], "relaxed_in": "r²SCAN", "starting_structure": "a calculated one from the Alexandria database"}, "values": {"sites": {"Sb1": {"isomer_shift_mm_per_s": 3.06, "quadrupole_coupling_mm_per_s": -0.11, "Vzz_1e21_V_per_m2": 0.26, "asymmetry": 0, "Vzz_axis": "along c"}, "Sb2": {"isomer_shift_mm_per_s": 3.04, "quadrupole_coupling_mm_per_s": -0.15, "Vzz_1e21_V_per_m2": 0.34, "asymmetry": 0, "Vzz_axis": "along c"}}, "mean_isomer_shift_mm_per_s": 3.04}, "ground_state": {"method": "r²SCAN", "program": "dft", "energy_above_hull_meV_per_atom": 27, "magnetic_order": "none"}, "notes_on_the_results": {"notes": ["At Sb1, a coarser mesh of k-points changes the quadrupole coupling by 0.02 mm/s.", "At Sb2, a coarser mesh of k-points changes the quadrupole coupling by 0.02 mm/s.", "By Löwdin's projections, Sb1's valence shell holds 1.61 s and 3.61 p electrons, of which the p orbital along the axis of Vzz holds 1.20 electrons, and the two across it 1.20 each on average; Sb2's valence shell holds 1.61 s and 3.60 p electrons, of which the p orbital along the axis of Vzz holds 1.19 electrons, and the two across it 1.20 each on average. These counts move charge from anions to cations, so they compare only between sites with like neighbours, and to about 0.03 electron. In our tests an imbalance of under 0.2 electron followed the gradient poorly. In a few test crystals an s electron was worth about −19 mm/s of shift, and a p electron +1."]}, "run_times": {"this_property": ["r²SCAN single point with electric field gradients (16 atoms, 864 k-points): 36 s on 16 vCPUs (Intel Xeon).", "r²SCAN single point with electric field gradients (16 atoms, 484 k-points): 94 s on 4 vCPUs (Intel Xeon).", "r²SCAN single point (16 atoms, 1,014 k-points): 61 s on 16 vCPUs (Intel Xeon).", "Together these used 32 vCPU-minutes."]}}